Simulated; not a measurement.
{"property": "core-level binding energies and their shifts (XPS)", "surface": "TiN(111), with a full layer of O in the places of the next N, and H on one O in three", "species": "F (fluorine atom), adsorbed whole. It is bonded to 1 Ti of the surface. Within the slab 3 Ti–N bonds opened.", "structure_from": "r²SCAN+rVV10 in our DFT code relaxed it, after a search with a learned potential. It's the lowest structure found in which the adsorbate stays whole, and its reactions, which may lead lower, weren't searched for. In that functional it lies at -4.32 eV from the clean slab and the free adsorbate.", "series": ["Core levels after adsorption of single atoms on TiN(111), with a full layer of O in the places of the next N, and H on one O in three, changing the element", "Core levels after adsorption of the radicals CH3, NH2, OH and F on TiN(111), with a full layer of O in the places of the next N, and H on one O in three, changing the element", "Core levels after adsorption of F on the metals, nitrides and oxides that meet in selective deposition, changing the surface", "Core levels after adsorption of F on TiN(111), changing how the surface is ended"], "slab": "The slab was cut from the bulk crystal, with 7 atomic layers, of which 4 are Ti. The lowest 3 are held at the bulk's places. A held layer of O covers its back. Here its cell has 48 Ti, 36 N, 24 O, 4 H and F in all, on 0.93 nm², which makes 1.08 of the added species per nm². The full, ordered layer is an idealised ending.", "definition": "A binding energy is the energy that takes one electron out of that atom's core shell, with the other electrons relaxed and the nuclei held, as in the main line of an X-ray photoelectron spectrum (XPS). It counts from the Fermi level. For a shift from a gas, the clean face's work function is added. A shift is this line less the other, so that a positive one is a higher binding energy. Its initial-state part is the change in the depth of the shell's Kohn–Sham level without a hole, and its final-state part is the rest, which is negative where the hole is better screened. Satellites, multiplets and vibrations are left out.", "method": "Plane-wave PAW DFT in VASP 6.6.1, in r²SCAN, RPBE and PBEsol, all on that one structure, with a cutoff of 450 eV, real-space projectors, Gaussian smearing of 0.15 eV, a shifted 3×3 mesh, and the Coulomb kernel cut off across the vacuum. The PAW files are Ti_sv, N_GW, O, H and F. Each energy is the difference of two self-consistent total energies, with and without the hole (ΔSCF). The hole is spherical and has no spin, and the rest of the core is frozen. The runs have no spin. The electron goes to the Fermi level. Our own classical correction, for a charge and its mirror image with the calculated dipole, takes out the repulsion of the hole's periodic images. Charges are Bader's, from critic2, and count the hole's own. They're only a rough guide to a shift, since a hole makes its atom's basin swell, and the border between two atoms of one element moves easily. So a species' gain of Bader electrons overstates what the hole draws from the slab, most of all where its atom is bonded to the surface. A bond here is a distance within about 0.4 Å of the sum of two covalent radii.", "scale": "The calculation gives only differences, so each functional is made to match one measured line of each element, which no shift depends on: F 1s at 694.31 eV in HF gas (as given by Beach, 1985); Ti 2p3/2 at 453.8 eV from the Fermi level in titanium (as given by the X-Ray Data Booklet); N 1s at 405.52 eV in NH3 gas (as given by Jana and Herbert, 2023).", "known_errors": "Our lab check was on faces of metals, clean and with atoms or small molecules. r²SCAN missed 19 measured shifts of the substrate's own top atoms by 0.07 eV on average, or 20% of their mean size (RPBE by 0.06 eV and PBEsol by 0.06 eV), and by 0.1 at most, and had the right sign in 15 of the 15 of 0.2 eV or more. It missed 34 binding energies by 0.20 eV on average, or 0.05% (RPBE by 0.26 eV and PBEsol by 0.27 eV), and by 0.7 at most. In a change of those from one species or surface to another it missed by 0.29 eV, or 23% of the changes' mean size. That met our own marks. It had no case like this one, with such a species on this sort of substrate, so these values' errors may be larger. The scale of Ti is set in a metallic crystal, and carries over to other materials less well. On such scales r²SCAN's binding energies of gases were off from measurements by -0.1 to +0.1 eV for Sn, -1.2 to -0.3 eV for Ti, -1.1 to -0.3 eV for Cr, +0.3 to +0.4 eV for Fe and +0.2 to +0.9 eV for Co (at most 0.3%), and no other element was tested. A distance between such a line and another element's has that error too, and shifts between like compounds should be surer. On the molecules by which we chose the PAW files, r²SCAN's shifts differed on average from those of all-electron PySCF, whose whole core relaxes, by 0.03 eV for F (3%; 8 molecules; 0.01 eV in the final-state part alone), 0.09 eV for Ti (3%; 3 molecules; 0.10 eV in the final-state part alone) and 0.04 eV for N (1%; 8 molecules; 0.02 eV in the final-state part alone). In tests on Al, Cu or Ru, a line moved by 0.02 eV on average and 0.07 at most with the holes twice as far apart, at the same coverage (6 holes, in PBEsol); by 0.01 eV on average and 0.02 at most with a finer k-mesh (6 holes, in PBEsol); by 0.04 eV on average and 0.14 at most with a cutoff of 600 eV and exact projectors (6 holes, in r²SCAN). At the top of a tall species the holes' distance moved one by 0.11 eV. No thicker slab of a metal was tested. No shift of a surface species from a free molecule was checked against measurements, and such a one also has the error of the face's vacuum level. The lines are for this coverage, and include the field of the species in the other cells. In three PBEsol tests outside metals, a quarter of the coverage moved a line by 0.14 to 0.37 eV, or 14 to 27% of the species' change to the vacuum level. A line also depends on its structure: bonds 0.02 Å shorter moved one molecule's Hf 4f by 0.22 eV.", "substrate": {"about": "Its own lines are of a hole in a supercell of 128 atoms of the bulk crystal, at the slab's calculated lattice. The scales' crystals have lattices of their own, so even a pure metal's line can differ a little from the one that sets its scale.", "binding_energy_eV": {"Ti 2p3/2": {"r²SCAN": 454.73, "RPBE": 454.75, "PBEsol": 454.76}, "N 1s": {"r²SCAN": 397.22, "RPBE": 397.22, "PBEsol": 397.43}}, "clean_face's_work_function_eV": {"r²SCAN": 3.48, "RPBE": 3.35, "PBEsol": 3.56}, "work_function_with_the_species_in_r²SCAN_eV": 3.76}, "lines": [{"line": "F 1s", "atom": "F1", "which_is": "F, bonded to Ti of the surface", "atoms_like_it_with_itself": 1, "bond_lengths_ang": {"surface Ti": [1.78]}, "height_over_the_clean_face's_outermost_heavy_atom_ang": 2.4, "doubt": "With a hole in every cell the work function is under 2 eV, so the species probably draws too many electrons. In one such test, putting the holes twice as far apart cut those by 30%, and the line by 0.11 eV.", "binding_energy_eV": {"r²SCAN": 685.3, "RPBE": 685.21, "PBEsol": 685.24}, "shifts": [{"from": "free HF's F bonded to H", "eV": {"r²SCAN": -5.53, "RPBE": -5.75, "PBEsol": -5.51}, "initial-state_part_in_r²SCAN_eV": -0.55, "final-state_part_in_r²SCAN_eV": -4.98}], "in_r²SCAN": {"bader_charge_without_and_with_the_hole_e": [-0.65, 0.01], "species'_gain_of_bader_electrons_with_the_hole": 0.34, "correction_for_the_hole's_images_already_included_eV": -0.13}}, {"line": "Ti 2p3/2", "atom": "Ti2", "which_is": "surface Ti bonded to 3 O, and to F of the species", "atoms_like_it_with_itself": 1, "bond_lengths_ang": {"O": [1.79, 1.79, 1.97], "species F": [1.78]}, "height_over_the_clean_face's_outermost_heavy_atom_ang": 0.6, "binding_energy_eV": {"r²SCAN": 455.99, "RPBE": 455.93, "PBEsol": 455.92}, "shifts": [{"from": "the substrate's own line", "eV": {"r²SCAN": 1.26, "RPBE": 1.17, "PBEsol": 1.16}, "initial-state_part_in_r²SCAN_eV": 1.6, "final-state_part_in_r²SCAN_eV": -0.34}], "in_r²SCAN": {"bader_charge_without_and_with_the_hole_e": [2.22, 1.85], "correction_for_the_hole's_images_already_included_eV": -0.01}}], "agreement_of_the_functionals": {"shifts_whose_sign_they_agree_on": 2, "shifts_whose_sign_they_disagree_on": 0, "their_mean_span": "0.17 eV, or 5% of the shifts' mean size"}, "clean_face's_top_atoms'_binding_energies_in_r²SCAN_eV": ["Ti bonded to 3 O and 3 N, 1.1 Å deep: 455.04", "Ti bonded to 6 N, 3.6 Å deep: 454.60"], "structure": {"about": "In Å, with z along the outward normal. The atoms with lines are numbered, and the rest of the species and the slab's nearest atoms follow.", "cell_ang": [[10.347, 0.0, 0.0], [-5.174, 8.961, 0.0], [0.0, 0.0, 22.0]], "atoms": ["F1 0.00 0.00 0.00", "Ti2 -0.01 0.00 -1.78", "O -0.85 -1.48 -2.34", "O -0.85 1.48 -2.34", "O 1.92 -0.01 -2.18", "H 2.53 -0.01 -1.43", "Ti 0.10 -2.90 -3.54", "Ti 0.10 2.89 -3.54", "N -1.74 0.00 -4.71", "Ti -2.50 -1.52 -3.55", "Ti -2.50 1.52 -3.54", "N 0.93 1.50 -4.70", "N 0.93 -1.51 -4.70", "O -3.42 -0.01 -2.37", "H -3.50 -0.01 -1.41", "O 1.77 2.97 -2.47", "O 1.77 -2.98 -2.47", "Ti 2.65 1.57 -3.55", "Ti 2.65 -1.57 -3.56"]}, "run_times": ["the ground state of a slab in VASP, in PBEsol and then RPBE and then r²SCAN (113 atoms): 2,740 s on 16 vCPUs (AMD EPYC).", "a core hole of a slab in VASP, in PBEsol and then RPBE and then r²SCAN, 2 runs (113 atoms): 3,918 to 4,113 s each on 16 vCPUs (AMD EPYC)."]}